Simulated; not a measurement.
{"formula": "SiTeSe", "space_group": "C2/m", "property": "Raman spectrum", "method": {"name": "harmonic modes at Γ, from force constants by displacements in r²SCAN+rVV10", "program": "The DFT code, with our own scripts for the modes and their symmetries", "known_error": "In our tests on 8 metals, half of 23 measured Raman lines were met within 2.1%, but three were 13 to 15% off."}, "notes": ["Only a few kinds of bond are examined in naming a mode's motion, so it may also stretch others.", "The lines' areas aren't calculated.", "The k-points can move a metal's low modes far: in our tests a denser mesh raised one by half in one metal, and made a large imaginary one real in another.", "Wavevectors q are in the reciprocal axes of the conventional cell.", "The values leave out spin–orbit coupling."], "caution": "Some of these results are doubtful; see the notes after them.", "structure": {"cell": {"a": 15.074, "b": 3.353, "c": 7.93, "beta": 118.08}, "sites": [["Si", "4i", 0.0335, 0, 0.1666], ["Te", "4i", 0.1045, 0, 0.742], ["Se", "4i", 0.3527, 0, 0.7021]], "relaxed_in": "r²SCAN+rVV10", "starting_structure": "a calculated one from the Alexandria database"}, "values": {"lines_allowed_by_symmetry": 9, "strongest_line_cm-1": null, "strongest_line_percent_of_area": null, "strongest_line_efficiency_1e-9_per_cm_per_sr": null, "total_efficiency_1e-9_per_cm_per_sr": null, "lines": [{"frequency_cm-1": 41, "symmetry": "Bg", "kinetic_energy_and_motion": "Te 94%"}, {"frequency_cm-1": 45, "symmetry": "Ag", "kinetic_energy_and_motion": "Te 52%, Se 43%"}, {"frequency_cm-1": 76, "symmetry": "Ag", "kinetic_energy_and_motion": "Te 82%, Se 16%"}, {"frequency_cm-1": 106, "symmetry": "Bg", "kinetic_energy_and_motion": "Se 74%, Si 21%"}, {"frequency_cm-1": 106, "symmetry": "Ag", "kinetic_energy_and_motion": "Se 62%, Te 35%"}, {"frequency_cm-1": 175, "symmetry": "Ag", "kinetic_energy_and_motion": "Se 67%, Te 27%"}, {"frequency_cm-1": 379, "symmetry": "Bg", "kinetic_energy_and_motion": "Si 78%, Se 22%; stretches Si–Se"}, {"frequency_cm-1": 448, "symmetry": "Ag", "kinetic_energy_and_motion": "Si 91%"}, {"frequency_cm-1": 517, "symmetry": "Ag", "kinetic_energy_and_motion": "Si 93%; stretches Si–Si and Si–Se"}], "optical_modes_by_where_symmetry_allows_them": {"Raman": "6Ag + 3Bg", "infrared": "2Au + 4Bu"}}, "ground_state": {"method": "r²SCAN+rVV10", "program": "dft", "energy_above_hull_meV_per_atom": 112, "magnetic_order": "none"}, "notes_on_the_results": {"notes": ["In r²SCAN+rVV10 the crystal has no gap, so any laser would be in resonance.", "Its harmonic spectrum, by frozen waves, has a mode of 31i cm⁻¹ at q = (1/4, 1/4, −1/4), so the crystal may distort at 0 K, and all of this is for the undistorted structure."]}, "run_times": {"this_property": ["r²SCAN+rVV10 finite-difference Γ-point phonons with their ground state (6 atoms, 512 k-points): 10 min on 16 vCPUs (Intel Xeon)."]}}